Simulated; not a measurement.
{"property": "XPS core-level shifts at a defect", "host": "bixbyite In₂O₃", "formula": "In2O3", "space_group": "Ia-3", "defect": "Al on a site of In next to Zn on a site of In", "symbol": "Al_In–Zn_In(-1)", "charge": -1, "series": ["Core-level shifts of Al in bixbyite In₂O₃", "Core-level shifts of Zn in bixbyite In₂O₃", "Core-level shifts of the host's atoms around a guest on a site of In next to Zn on a site of In in bixbyite In₂O₃"], "method": "Every value is calculated by DFT, and not measured, in the plane-wave PAW program VASP 6.6.1. The cell has 160 sites, on a lattice from r²SCAN in our DFT code, with one mean-value k-point, a cutoff of 410 eV, a finer grid for the density than usual and the PAW files Al_GW, In_d, O and Zn. The start is the lowest state of this charge in an earlier search of many sites, shapes and spins, in r²SCAN and HSE06. Its relaxation is in the meta-GGA r²SCAN, as a closed shell. That state's bonds, charges and core levels are used to choose at most three atoms, within 5.5 Å of the defect. On that structure, r²SCAN, the screened hybrid HSE06 and the GGA PBEsol give each one's binding energy as the difference of two total energies (ΔSCF), without and with a whole core hole. Its electron leaves the cell, the valence electrons relax, and the atoms and the other core electrons are held. The hole has no spin, and there is no spin–orbit coupling. Such an energy holds a constant of the PAW file, so only its shift is given, from a reference in the same supercell. Our own code aligns each cell with the perfect one by its far atoms' core levels, and takes out the potential of a charged defect's images, as Kumagai and Oba's point charges (Phys. Rev. B 89, 195205) in the crystal's calculated static permittivity. Bader charges are from critic2, with the smooth valence density summed in the whole density's basins, so they can differ from all-electron ones. The warm-ups start from neutral atoms' density, which in a charged cell draws a harmless warning from VASP's mixer (BRMIX).", "definitions": "A positive shift is to a higher binding energy. It's that between two peaks of one sample, with one Fermi level, in the limit of few defects. A defect that moves the Fermi level also moves all the peaks together, which isn't counted. A charged defect's own potential is counted, with no screening by free carriers or by a nearby defect of the other sign. The initial-state part is from the Kohn–Sham core level in the ground state, and the screening part is the rest, which is negative where the electrons screen the hole better than at the reference. The final state is the one that an SCF with a closed shell reached, and there are no satellites, widths or intensities. Few atoms lie beside a dilute defect, so a shift doesn't show that its peak could be seen. A small v is a vacancy.", "lab_check": "This method missed its lab check, whose mark was a mean miss of 25%. On 36 shifts of a host's atom with one or two known bonds changed, r²SCAN's mean miss was 0.63 eV, or 56% of the measured shifts' mean size (59% in HSE06 and 52% in PBEsol). Of the 34 that were measured at 0.3 eV or more, it gave 33 the right sign and 1 almost no shift, but it gave the smaller shift of Si–H in silicon the wrong sign. All are lines of O, C, Si, Ge or As, so no metal's line was checked, and none was measured at a lone defect in a bulk crystal. They are of the same bond at a surface, at an interface or in a film, where its strain, screening and charge differ. Our shift was too large in 13 of the 14 where our defect was charged (mostly O–H), and too small in 15 of the 22 where it was neutral. On 6 shifts between two forms of a guest, mostly in heavily doped or implanted samples, r²SCAN's mean miss was 2.55 eV (89%), with every sign right. Most of that miss is from two shifts in SiO₂ between forms of opposite charge, which it made about 2.5 times too large.", "known_error": "In our tests in r²SCAN, a cell about twice as large moved 35 shifts at 16 charged defects by a mean 0.02 eV (1.5% of their mean size) and at most 0.08, and 12 shifts at 6 neutral ones by a mean 0.04 eV (6%) and at most 0.15, at a deep defect in silicon. A cutoff of 600 eV with harder PAW files for the light elements moved 20 shifts by a mean 0.01 eV (0.7%). Like atoms' core levels in the perfect cells differ by up to 0.04 eV, and mostly by under 0.01, so a shift of under 0.1 eV means little. Searching 61 defects again, with three times the random moves, found a lower state at 7 of their 183 stable charges (4%).", "notes": ["In our tests on a few gas molecules, the frozen core of this PAW file for Al put two Al 2p shifts a mean 0.15 eV (12%) off all-electron ΔSCF's in PySCF."], "lines": [{"line": "Al 2p", "atom": "Al1", "which": "the defect's own Al", "neighbours_in_r²SCAN": "6 O at 1.92 to 2.03 Å", "Bader_charge_in_r²SCAN_e": 2.52, "against": "the line of Al_In(0) in the same crystal", "shift_eV": {"r²SCAN": -0.51, "HSE06": -0.52, "PBEsol": -0.48}, "agreement_between_methods": "The three methods agree on the sign. They span 0.04 eV, or 8% of their mean size.", "parts_in_r²SCAN_eV": {"initial_state": -0.51, "screening": 0.0}, "alignment_and_images_included_in_r²SCAN_eV": -0.38, "reference_sites_in_r²SCAN": [{"neighbours": "6 O at 1.98 to 1.99 Å", "Bader_charge_e": 2.52}]}, {"line": "Zn 2p", "atom": "Zn2", "which": "the defect's own Zn", "neighbours_in_r²SCAN": "6 O at 2.06 to 2.35 Å", "Bader_charge_in_r²SCAN_e": 1.35, "against": "the line of Zn_In(-1) in the same crystal", "shift_eV": {"r²SCAN": 0.14, "HSE06": 0.16, "PBEsol": 0.13}, "agreement_between_methods": "The three methods agree on the sign. They span 0.03 eV, or 21% of their mean size.", "parts_in_r²SCAN_eV": {"initial_state": 0.16, "screening": -0.02}, "alignment_and_images_included_in_r²SCAN_eV": -0.07, "reference_sites_in_r²SCAN": [{"neighbours": "6 O at 2.16 to 2.17 Å", "Bader_charge_e": 1.36}]}, {"line": "O 1s", "atom": "O3", "which": "the O whose bonds the defect changes most, or one of several such, which is on or near a site of its own, 1.9 Å from the nearest part of the defect", "neighbours_in_r²SCAN": "1 Al at 1.92 Å, 2 In at 2.12 to 2.19 Å and 1 Zn at 2.35 Å", "Bader_charge_in_r²SCAN_e": -1.39, "against": "the line of O in the perfect crystal", "shift_eV": {"r²SCAN": -0.85, "HSE06": -0.89, "PBEsol": -0.8}, "agreement_between_methods": "The three methods agree on the sign. They span 0.09 eV, or 11% of their mean size.", "parts_in_r²SCAN_eV": {"initial_state": -1.0, "screening": 0.15}, "alignment_and_images_included_in_r²SCAN_eV": -0.46, "reference_sites_in_r²SCAN": [{"neighbours": "4 In at 2.13 to 2.23 Å", "Bader_charge_e": -1.29}]}], "structure_in_r²SCAN": {"shape": "One Al lies on a 6-fold site of In, with 6 O at 1.92 to 2.03 Å. One Zn lies on a 6-fold site of In, with 6 O at 2.06 to 2.35 Å. Those two atoms are 3.30 Å apart. The site of In that holds Al is of kind 1 of 2, which has 6 O at 2.18 Å in the perfect crystal. The site of In that holds Zn is of kind 2 of 2, which has 6 O at 2.13 to 2.23 Å in the perfect crystal.", "largest_force_eV_per_Å": 0.02, "triplet_above_the_closed_shell_at_this_structure_and_k_point_eV": 2.14, "nearest_and_most_shifted_atoms": {"columns": "atom, x, y and z (Å from the defect's middle), Bader charge (e), and initial-state shift (eV; Al 2p, In 3d, O 1s and Zn 2p) from its own site in the perfect crystal, or for one of the defect's own atoms from its reference", "rows": ["Al1 -1.076 0.003 1.250 +2.52 -0.51", "Zn2 1.076 -0.003 -1.250 +1.35 +0.16", "O3 0.162 1.268 0.508 -1.39 -1.00", "O4 -0.304 -1.284 0.028 -1.39 -0.92", "O5 -2.389 0.802 -0.007 -1.38 -0.58", "O6 0.152 -0.817 2.590 -1.38 -0.57", "O7 -1.937 1.290 2.557 -1.37 -0.54", "O8 -2.408 -1.273 2.108 -1.37 -0.53", "O9 2.568 -0.939 -0.181 -1.28 -0.52", "O10 2.620 0.945 -2.352 -1.28 -0.66", "O11 -0.118 1.383 -2.395 -1.28 -0.55", "O12 0.324 -1.354 -2.780 -1.28 -0.59", "In13 -1.099 2.430 -0.856 +1.92 -0.41", "In14 1.354 -2.106 1.199 +1.92 -0.40", "In15 -3.586 2.132 1.313 +1.92 -0.25", "In16 -1.066 -2.484 3.417 +1.92 -0.24"]}, "references": {"Al_In(0)": "One Al lies on a 6-fold site of In, with 6 O at 1.98 to 1.99 Å. The site of In that holds Al is of kind 1 of 2, which has 6 O at 2.18 Å in the perfect crystal.", "Zn_In(-1)": "One Zn lies on a 6-fold site of In, with 6 O at 2.16 to 2.17 Å. The site of In that holds Zn is of kind 1 of 2, which has 6 O at 2.18 Å in the perfect crystal."}, "primitive_cell_Å": ["5.0785 5.0785 5.0785", "5.0785 -5.0785 -5.0785", "-5.0785 5.0785 -5.0785"], "supercell_matrix": [[-1, 1, 0], [-1, -1, -2], [-1, -2, -1]], "nearest_image_Å": 14.4}, "run_times": ["r²SCAN relaxation in VASP, with core levels and a triplet's single point, 3 runs (160 atoms): 1,009 to 1,738 s each on 16 vCPUs (AMD EPYC, Intel Xeon).", "r²SCAN relaxation of the perfect cell in VASP, with core levels (160 atoms): 517 s on 16 vCPUs (AMD EPYC).", "r²SCAN single point in VASP, and its Bader charges in critic2, 4 runs (160 atoms): 517 to 1,088 s each on 16 vCPUs (AMD EPYC, Intel Xeon).", "r²SCAN single points without a core hole and with each, in VASP, from a semilocal warm-up, 4 runs (160 atoms): 1,301 to 2,572 s each on 16 vCPUs (AMD EPYC, Intel Xeon).", "HSE06 single point without a core hole, in VASP, from a semilocal warm-up, 4 runs (160 atoms): 1,571 to 2,403 s each on 16 vCPUs (AMD EPYC).", "HSE06 single point with a core hole, in VASP, from a semilocal warm-up, 6 runs (160 atoms): 1,751 to 2,468 s each on 16 vCPUs (AMD EPYC, Intel Xeon).", "PBEsol single points without a core hole and with each, in VASP, from a semilocal warm-up, 4 runs (160 atoms): 456 to 1,000 s each on 16 vCPUs (AMD EPYC).", "PBEsol single point without a core hole, in VASP, from a semilocal warm-up (160 atoms): 293 s on 16 vCPUs (Intel Xeon)."]}